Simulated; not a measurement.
{"formula": "V2PtGa", "space_group": "P4/mmm", "property": "orbital make-up of the electronic states", "method": {"name": "r²SCAN, with Löwdin's projections of the states", "program": "our DFT code", "known_error": "In our tests on 61 crystals, our DFT code and VASP agreed within 0.05 eV on a centre and 1 point on a share nine times in ten, but another choice of orbitals often changes a share by 10 to 60% of itself, and typically moves a centre by 0.1 eV, or by 0.3 for an early metal's d and 0.7 for a metal's p."}, "notes": ["Our DFT code projects the states on free atoms' orbitals, made orthogonal by Löwdin's method, and our own script averages over energy, so counts and shares are approximate.", "A shell's centre is the mean energy of the middle 80% of its filled states, over all its element's atoms, and its marks are the means around their 10% and 90% points. Its count includes its share of the bonds, so a formally empty shell has one too.", "Energies are from the Fermi level, and states are counted down to −12 eV, or −17 for V 3d, Ga 4s and Ga 4p. A shell may have gaps between its marks, so its centre is a mean and needn't be a level. Weight in a distant band can pull a mark far out, and the centre too.", "Densities of states are of both spins, and are converged to about 5%, except beside narrow peaks and in dips. Those at the Fermi level are averaged over about 0.1 eV, so beside a steep edge they take in its tail.", "The rest of the states lies in shells that aren't named, such as most elements' outer s, or in no orbital, as between the atoms. Most metals' empty p shells aren't projected on, so their neighbours' counts and shares take in part of that weight.", "These states are calculated without spin–orbit coupling, which would split Pt 5d.", "The remaining notes are on the crystal's structure and ground state.", "r²SCAN can give a metal moments that are too large, or that the real one lacks, and can choose the wrong order."], "values": {"filled_shells": {"V 3d": {"electrons_per_atom": 3.9, "centre_eV": -1.57, "lower_mark_eV": -4.5, "upper_mark_eV": -0.3}, "Pt 5d": {"electrons_per_atom": 8.9, "centre_eV": -3.98, "lower_mark_eV": -5.4, "upper_mark_eV": -1.7}, "Ga 4s": {"electrons_per_atom": 1.2, "centre_eV": -7.42, "lower_mark_eV": -9.3, "upper_mark_eV": -2.4}, "Ga 4p": {"electrons_per_atom": 2.6, "centre_eV": -3.59, "lower_mark_eV": -6.5, "upper_mark_eV": -0.9}}, "states_at_the_fermi_level_per_eV_per_atom": 0.75, "mean_states_per_eV_per_atom_in_ranges_from_the_fermi_level": {"−1.5 to 0 eV": 1.03, "−0.3 to 0 eV": 0.98, "0 to 0.3 eV": 0.57, "0 to 1.5 eV": 0.56}, "shares_at_the_fermi_level_percent": {"V 3d": 67, "Pt 5d": 15, "Ga 4p": 8, "Ga 4s": 1, "the rest": 9}, "states_at_the_fermi_level_per_eV_per_atom_of_its_element": {"V 3d": 1.0, "Pt 5d": 0.46, "Ga 4s": 0.038, "Ga 4p": 0.23}}, "structure": {"cell": {"a": 3.713, "c": 4.152}, "sites": [["V", "2e", 0, 0.5, 0.5], ["Pt", "1a", 0, 0, 0], ["Ga", "1c", 0.5, 0.5, 0]], "relaxed_in": "r²SCAN", "starting_structure": "a calculated one from the Alexandria database"}, "ground_state": {"method": "r²SCAN", "program": "our DFT code", "energy_above_hull_meV_per_atom": 18, "magnetic_order": "antiferromagnetic"}, "notes_on_the_results": {"notes": ["Within 1.5 eV of the Fermi level the density of states, per eV and atom and averaged over about 0.1 eV, is highest (1.43) at −1.05 eV. It stays above half of that from −2.08 to +0.03 eV, which reaches beyond those 1.5 eV. Within 1.5 eV of the Fermi level it is lowest (0.24) at +0.75 eV."]}, "run_times": {"this_property": ["Our DFT code, r²SCAN single point with density of states (4 atoms, 900 k-points, 5,184-point k-mesh for the density of states, spin-polarised): 27 s on 16 vCPUs (AMD EPYC)."]}}